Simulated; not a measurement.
{"formula": "CrP4O11", "space_group": "P-1", "property": "relaxed structure and formation energy", "method": {"name": "r²SCAN+U (U = 1 eV on Cr)", "program": "dft", "known_error": "On oxides and halides with a U in our tests, it missed measured formation enthalpies by 0.03 eV per atom and volumes by 1% on average. Its competing phases and elements may have used any of our builds. Put on one zero, their energies agreed within 0.13 meV per atom in nine of ten, but about one magnetic run in fifty ended in another state."}, "notes": ["The hull is built from a list of measured and predicted phases of these elements, in the same method. Most of those were relaxed by a learned potential and then loosely by DFT, which in a few left the potential's cell as it was.", "The energies of the metals with a U, and of O₂, F₂ and Cl₂, each have a shift that is fitted to measured formation enthalpies.", "A label such as Cr1 counts that element's sites, in the structure's order.", "The formation energy is relative to Cr's fitted energy, black P (measured enthalpies usually start from red P or else from white P, which lies higher) and O₂'s fitted energy.", "In our tests on oxides, the gap in r²SCAN with a U missed measured ones by 0.5 eV on average, and was about as often too wide as too narrow.", "r²SCAN+U can choose the wrong magnetic order, or give one to a crystal that really has none."], "caution": "Some of these results are doubtful; see the notes after them.", "structure": {"cell": {"a": 9.39, "b": 9.468, "c": 10.768, "alpha": 69.35, "beta": 70.69, "gamma": 89.19}, "sites": [["Cr", "2i", 0.2291, 0.2698, 0.499], ["Cr", "2i", 0.2562, 0.7716, 0.9865], ["P", "2i", 0.092, 0.4419, 0.2461], ["P", "2i", 0.1012, 0.9018, 0.2426], ["P", "2i", 0.0983, 0.2272, 0.097], ["P", "2i", 0.2325, 0.5814, 0.6193], ["P", "2i", 0.2598, 0.9105, 0.4399], ["P", "2i", 0.4144, 0.1002, 0.7176], ["P", "2i", 0.4185, 0.2375, 0.9297], ["P", "2i", 0.4411, 0.5757, 0.7771], ["O", "2i", 0.0375, 0.7523, 0.9401], ["O", "2i", 0.051, 0.1851, 0.6867], ["O", "2i", 0.0938, 0.0792, 0.2249], ["O", "2i", 0.0815, 0.3385, 0.3896], ["O", "2i", 0.0811, 0.5392, 0.7526], ["O", "2i", 0.1528, 0.3557, 0.1362], ["O", "2i", 0.1832, 0.592, 0.1762], ["O", "2i", 0.1947, 0.8501, 0.3497], ["O", "2i", 0.1834, 0.0256, 0.4886], ["O", "2i", 0.1995, 0.904, 0.1025], ["O", "2i", 0.2354, 0.5221, 0.511], ["O", "2i", 0.2397, 0.2316, 0.9635], ["O", "2i", 0.2611, 0.7613, 0.5674], ["O", "2i", 0.3018, 0.9674, 0.8129], ["O", "2i", 0.3284, 0.6311, 0.8765], ["O", "2i", 0.3577, 0.526, 0.686], ["O", "2i", 0.381, 0.2221, 0.6032], ["O", "2i", 0.4113, 0.3335, 0.3157], ["O", "2i", 0.4317, 0.9644, 0.3503], ["O", "2i", 0.478, 0.4108, 0.863], ["O", "2i", 0.4745, 0.1822, 0.8031], ["O", "2i", 0.4664, 0.1585, 0.0494]], "relaxed_in": "r²SCAN+U (U = 1 eV on Cr)", "before_relaxation": {"source": "a calculated one from the Materials Project", "space_group": "P-1", "cell": {"a": 9.526, "b": 9.554, "c": 10.861, "alpha": 69.9, "beta": 70.89, "gamma": 89.92}, "sites": [["Cr", "2i", 0.2322, 0.2702, 0.4959], ["Cr", "2i", 0.2553, 0.7777, 0.9848], ["P", "2i", 0.0875, 0.4431, 0.2455], ["P", "2i", 0.0949, 0.9041, 0.2445], ["P", "2i", 0.0955, 0.2258, 0.0898], ["P", "2i", 0.2377, 0.5802, 0.6112], ["P", "2i", 0.2616, 0.9115, 0.4416], ["P", "2i", 0.4167, 0.1107, 0.716], ["P", "2i", 0.4262, 0.2506, 0.9262], ["P", "2i", 0.4362, 0.5868, 0.7732], ["O", "2i", 0.0259, 0.7626, 0.9668], ["O", "2i", 0.0539, 0.1886, 0.6863], ["O", "2i", 0.0801, 0.082, 0.224], ["O", "2i", 0.0848, 0.3351, 0.3839], ["O", "2i", 0.0863, 0.53, 0.743], ["O", "2i", 0.1301, 0.3605, 0.131], ["O", "2i", 0.1834, 0.5901, 0.1743], ["O", "2i", 0.1826, 0.8597, 0.3558], ["O", "2i", 0.1967, 0.026, 0.497], ["O", "2i", 0.1995, 0.9057, 0.1079], ["O", "2i", 0.2466, 0.5235, 0.4994], ["O", "2i", 0.2483, 0.2296, 0.9689], ["O", "2i", 0.259, 0.7594, 0.5657], ["O", "2i", 0.3018, 0.9811, 0.8132], ["O", "2i", 0.317, 0.6426, 0.8661], ["O", "2i", 0.3626, 0.5303, 0.6782], ["O", "2i", 0.3875, 0.23, 0.5989], ["O", "2i", 0.4164, 0.3206, 0.3138], ["O", "2i", 0.4318, 0.9591, 0.3467], ["O", "2i", 0.4731, 0.4258, 0.864], ["O", "2i", 0.4801, 0.1977, 0.7978], ["O", "2i", 0.486, 0.1774, 0.0383]]}}, "values": {"formation_energy_eV_per_atom": -2.298, "energy_above_hull_meV_per_atom": 67, "band_gap_eV": 2.2, "gap_is_direct": true, "least_direct_gap_eV": 2.2, "density_g_per_cm3": 2.78, "volume_Å3_per_atom": 13.12, "magnetic_order": "ferromagnetic", "kind_of_order_is_decided_in_this_method": false, "net_moment_μB_per_formula_unit": 4.0, "dimensions_of_bonding": 3, "is_polar": false, "nearest_neighbours_Å": {"P–O": 1.45, "Cr–O": 2.02}, "neighbours": {"Cr1": "6 O (4 at 2.04 to 2.06 and 2 at 2.41 to 2.44 Å) [CrO₆ octahedron, uneven bonds, angles 83 to 100°]", "Cr2": "6 O at 2.02 to 2.56 Å [CrO₆ octahedron, uneven bonds, angles 81 to 103°]", "P1, P2, P3, P4, P5, P6, P7 and P8": "4 O at 1.45 to 1.63 Å", "O1, O2, O4, O7 and O15": "1 P at 1.45 to 1.48 Å and 1 Cr at 2.05 to 2.29 Å (P–O–Cr 136 to 169°)", "O3, O5, O6, O8, O12, O13, O16, O19, O20 and O21": "2 P at 1.56 to 1.63 Å (128 to 143° apart)", "O9, O11 and O22": "1 P at 1.45 to 1.46 Å and 1 Cr at 2.41 to 2.56 Å (P–O–Cr 116 to 143°)", "O10, O14, O17 and O18": "1 P at 1.47 to 1.48 Å and 1 Cr at 2.02 to 2.04 Å (P–O–Cr 142 to 151°)"}, "lowest_mixture_of_other_formulas": [{"formula": "CrP3O9", "space_group": "P2_1/c", "share_of_atoms": 0.812, "formation_energy_eV_per_atom": -2.431, "structure_is_from": "the Materials Project"}, {"formula": "P2O5", "space_group": "Pnma", "share_of_atoms": 0.175, "formation_energy_eV_per_atom": -2.224, "structure_is_from": "the Materials Project"}, {"formula": "P", "share_of_atoms": 0.013}], "energy_above_that_mixture_meV_per_atom": 67}, "notes_on_the_results": {"notes": ["DFT reaches this structure both by itself and after a learned potential has taken the relaxation's first steps. No distortion of lower symmetry was looked for, except any that an order of spins or orbitals brings, so the crystal may be unstable against one.", "Another state ties with parallel spins, which are shown by convention.", "The lowest orders that were compared lie within 1 meV per magnetic atom of each other, so in this method the crystal would order only below about 10 K, if at all, unless other pairs of spins couple more strongly.", "Through its 6 O, each Cr shares corners with 6 P. Through its 4 O, each P shares corners with 1 to 2 Cr and 2 to 3 P (P–O–P 128 to 143°).", "No other structure of this formula was found to lie lower.", "The magnetic order is undecided, since the lowest states are too close to rank with confidence.", "Occupations of the d shells' natural orbitals, out of 1 for each spin, with U = 1 eV on Cr: Cr1, majority 0.99, 0.98 × 2, 0.96, 0.18 and minority 0.14, 0.07, 0.04, 0.03 × 2; Cr2, majority 0.98 × 3, 0.96, 0.18 and minority 0.14, 0.07, 0.05, 0.03 × 2.", "The electrons with a U may settle in several states, and this is the lowest that a search found in this cell.", "The band gap is direct, at the zone-boundary point k = (0.5, 0.5, 0.5). Both edges of the gap belong to the majority spin. Here k is in the reciprocal axes of the conventional cell."]}, "run_times": {"relaxation_and_ground_state": ["The learned potential PET-OMat, first guess at the structure, which DFT may not use (64 atoms): 23 s on 4 vCPUs (AMD EPYC).", "r²SCAN+U single point, 50 runs (spin-polarised): from 14 s (64 atoms, 12 k-points, light settings) to 5.7 min (64 atoms, 4×4×4 k-mesh) on 16 vCPUs, summing to 47 min.", "r²SCAN+U search for the lowest filling of the orbitals, 3 runs (64 atoms, 8 k-points, spin-polarised, light settings): 47 s to 2.5 min each on 16 vCPUs (Intel Xeon), summing to 5.0 min.", "r²SCAN+U relaxation, 2 runs (64 atoms, spin-polarised): 41 s (12 k-points, 8 steps) and 50 s (8 k-points, 7 steps) on 16 vCPUs.", "r²SCAN+U single point with band energies, 3 runs (64 atoms, 4×4×4 k-mesh, spin-polarised): from 2.4 min (bands at 15 k-points) to 5.3 min (bands at 46 k-points) on 16 vCPUs (Intel Xeon), summing to 12 min.", "Together these used 18 vCPU-hours."]}}